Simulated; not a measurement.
{"formula": "Bi4Ti3O12", "space_group": "Pc", "property": "vacancy", "of": {"defect": "O vacancy", "site": ["O", "2a", 0.0784, 0.01, 0.3177], "charge": 0}, "method": {"name": "r²SCAN supercell, relaxed in a fixed cell", "program": "dft", "known_error": "In 25 pure metals the vacancy's energy was 0.3 eV from the measured one on average and up to 1.1 eV off, and O's in twelve oxides 0.8 eV and up to 1.9; no alloy or metallic compound was checked, and of magnetic compounds only two oxides, whose O vacancies were 0.3 and 0.9 eV too high."}, "notes": ["It is in a supercell of 152 atoms that repeats every 10.9 Å.", "In the compound the chemical potential of O is at most its element's, and wherever it is lower, the vacancy costs less by as much.", "Only the neutral defect was calculated, though in a crystal with a gap a charged one may cost less.", "An element's sites are numbered in the order in which the structure lists them.", "The values leave out spin–orbit coupling.", "The remaining notes are on the crystal's structure and ground state.", "With spin–orbit coupling a gap in r²SCAN is usually too narrow, so it needn't be nearer the real one than the gap without."], "caution": "The crystal's structure or ground state is in some doubt; see the notes after the results.", "structure": {"cell": {"a": 16.789, "b": 5.41, "c": 5.464, "beta": 99.33}, "sites": [["Bi", "2a", 0, 0.227, 0], ["Bi", "2a", 0.154, 0.2712, 0.5815], ["Bi", "2a", 0.4459, 0.2464, 0.7437], ["Bi", "2a", 0.7114, 0.25, 0.8803], ["Ti", "2a", 0.3225, 0.2508, 0.2317], ["Ti", "2a", 0.5814, 0.2524, 0.3573], ["Ti", "2a", 0.8346, 0.252, 0.49], ["O", "2a", 0.0782, 0.4896, 0.8176], ["O", "2a", 0.0784, 0.01, 0.3177], ["O", "2a", 0.2183, 0.3041, 0.1861], ["O", "2a", 0.3347, 0.0352, 0.5378], ["O", "2a", 0.3584, 0.4838, 1.0006], ["O", "2a", 0.4656, 0.1856, 0.348], ["O", "2a", 0.5661, 0.4633, 0.6677], ["O", "2a", 0.6004, 0.0267, 0.1244], ["O", "2a", 0.6983, 0.3229, 0.4671], ["O", "2a", 0.8001, 0.0282, 0.2177], ["O", "2a", 0.8276, 0.4515, 0.8026], ["O", "2a", 0.9397, 0.191, 0.5527]], "relaxed_in": "r²SCAN", "starting_structure": "a calculated one from the Materials Project"}, "values": {"formation_energy_with_its_atom_put_in_its_element_eV": 3.86, "the_same_with_no_atom_moved_eV": 4.28, "element_as": "O₂ molecules", "change_of_net_moment_muB": 0.0}, "ground_state": {"method": "r²SCAN", "program": "dft", "energy_above_hull_meV_per_atom": 0, "magnetic_order": "none"}, "notes_on_the_results": {"notes": ["Of the sites that DFT relaxed, the cheapest is O2.", "Relaxing moves the nearest atoms: 4 Bi by between 0.30 Å inwards and 0.21 Å outwards. The only distance that shortens by 0.4 Å or more, to under 3.6 Å, is Bi–Bi, from 3.71 to 3.21 Å.", "The crystal's gap in r²SCAN is 2.78 eV, and the vacancy leaves 2.0 electrons in it, about 1.0 eV above the valence band.", "A learned potential (PET-OMat) gave DFT its first guesses, and found no other low minimum by pushing the atoms around this vacancy. From the undistorted crystal, DFT reached the same energy. Also relaxed: O1 from the undistorted crystal, 0.01 eV higher (its largest move is Bi's 0.30 Å, its shortest new contact is Bi–Bi at 3.24 Å and its highest filled level lies about 1.0 eV above the valence band); O1 from its first guess, 0.05 eV higher (its largest move is Bi's 0.33 Å, its shortest new contact is Bi–Bi at 3.26 Å and its highest filled level lies about 1.1 eV above the valence band); O6 from the undistorted crystal, 0.63 eV higher (its largest move is Bi's 0.35 Å and its highest filled level lies about 1.6 eV above the valence band); O9 from its first guess, 0.63 eV higher; O6 from its first guess, 0.65 eV higher; O9 from the undistorted crystal, 0.65 eV higher; O5, 0.95 eV higher; O10, 0.95 eV higher; O7 from the undistorted crystal, 0.97 eV higher; O12, 1.05 eV higher; O3 from its first guess, 1.06 eV higher; O4 from its first guess, 1.07 eV higher; and 6 more.", "The remaining notes are on the crystal's structure and ground state.", "The ground state's band edges weren't searched for again with spin–orbit coupling, so its gap with that may be too wide.", "Without spin–orbit coupling, a wide gap in r²SCAN of an oxide of Bi is typically within about 10% of the measured edge of absorption."]}, "run_times": {"this_property": ["Choice of a supercell: 2 s on 16 vCPUs (AMD EPYC).", "The learned potential PET-OMat, relaxations of a supercell with a vacancy (151 atoms, 12 defect positions): 5.1 min on 16 vCPUs (Intel Xeon).", "r²SCAN relaxation in a fixed cell, 25 runs (3 k-points): from 76 s (152 atoms, 7 steps) to 3.6 min (151 atoms, 19 steps) on 16 vCPUs (AMD EPYC), summing to 64 min.", "r²SCAN single point, 64 runs: from 25 s (38 atoms, 48 k-points) to 3.8 min (151 atoms, 12 k-points) on 16 vCPUs (AMD EPYC), summing to 96 min.", "r²SCAN single point (38 atoms, 12 k-points): 29 s on 4 vCPUs (AMD EPYC).", "Together these used 44 vCPU-hours.", "Its runs, timed or not, include those on the perfect crystal, but not any shared ones behind its element's energy."]}}